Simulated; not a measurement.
{"formula": "Fe3Ni2Pd2", "space_group": "Cmmm", "property": "optical response and colour of a metal", "method": {"name": "r²SCAN", "program": "dft", "known_error": "In our tests on 21 metals, its reflectance near 633 nm missed the measured one by 4 percentage points in the median, but by 19 to 28 in copper, TiN and AuAl₂, and in an earlier test by 38 in VN."}, "notes": ["The spectrum is that of independent particles, without local fields or spin–orbit coupling. The free electrons' damping isn't calculated, but taken as 0.1 eV. The transitions between bands are smeared by 0.1 eV, and their lifetimes, which would smooth peaks and dips, are left out.", "A reflectance is a flat surface's at normal incidence, and the colour is that of its mirror reflection in daylight. They and ε are means over polarisations. The film is free-standing and has that mean ε, and the sunlight is AM1.5G. The sphere is far smaller than the wavelength, and a value for a range is a mean over photon energy.", "These are the figures of the magnetic order that is given, and can change much with that order. The plasma energy and colour can be far off if the moments are false.", "The lowest plasmon is taken as the first energy at which ε₁ rises through zero with an ε₂ under 2, or under 5 if that zero is sharp.", "The remaining notes are on the crystal's structure and ground state.", "r²SCAN puts the magnetic metals Cr, Fe and Co too low in energy beside many of their compounds, so one that has been made can seem unstable, most of all where that element is among its competing phases.", "r²SCAN can give a metal moments that are too large, or that the real one lacks, and can choose the wrong order."], "structure": {"cell": {"a": 3.717, "b": 18.181, "c": 2.645}, "sites": [["Fe", "2a", 0, 0, 0], ["Fe", "4i", 0, 0.1609, 0], ["Ni", "4j", 0, 0.2879, 0.5], ["Pd", "4j", 0, 0.4247, 0.5]], "relaxed_in": "r²SCAN", "starting_structure": "a calculated one from the Alexandria database"}, "values": {"unscreened_plasma_energy_of_free_electrons_eV": 5.86, "least_unscreened_plasma_energy_over_polarisations_eV": 4.97, "polarisation_of_plasmon_and_onset": "along c", "lowest_plasmon_eV": null, "interband_onset_eV": null, "reflectance_percent": {"450 nm": 61, "550 nm": 63, "633 nm": 63, "650 nm": 64}, "permittivity_at_633_nm": {"ε1": -7.5, "ε2": 26}, "interband_ε2": {"0.5 eV": 50, "0.75 eV": 36, "1 eV": 32, "1.25 eV": 30, "1.5 eV": 30, "2 eV": 25, "3 eV": 15, "5 eV": 5.6}, "plasmonic_quality_−ε1/ε2_at_633_nm": 0.29, "colour_CIELAB": {"L*": 83, "a*": 0, "b*": 1, "C*": 1}, "sunlight_absorbed_by_an_opaque_piece_percent": 34, "daylight_through_a_10_nm_film_percent": 18, "width_of_hyperbolic_range_eV": 0.0, "absorption_of_a_small_sphere_in_water_um2_per_um3": {"400 to 700 nm": 13, "700 to 1350 nm": 4.5}, "mean_interband_ε2_from_800_to_2500_nm": 34}, "ground_state": {"method": "r²SCAN", "program": "dft", "energy_above_hull_meV_per_atom": 97, "magnetic_order": "ferromagnetic"}, "notes_on_the_results": {"notes": ["The free electrons' plasma energy is 5.86 eV (6.2 along a, 5.0 along b and 6.3 along c). The plasmon is given for light polarised along c, where the crystal conducts best. That polarisation's ε₁ first rises through zero at 8.93 eV, but with an ε₂ of 2.2 that is too damped to count as a plasmon. With such a loss a zero counts only if its width is under a fifth of its energy, and this one's width is 2.98 eV. That polarisation has no plasmon up to 24 eV.", "For light polarised along c, the ε₂ of the transitions between bands is already over 1 at 0.3 eV, the lowest energy that is looked at, so no onset is given.", "At 633 nm, depending on the polarisation, it reflects 60% along a, 64% along b and 67% along c, a contrast of 7 points.", "The absorption of a small sphere of it in water has no strong, clear peak between 0.5 and 5 eV, but rises to 95 μm² per μm³ by 5 eV. The sphere's plasmon needs ε₁ near −3.5 and a small ε₂."]}, "run_times": {"this_property": ["r²SCAN single point with independent-particle optics (7 atoms, 960 k-points, 480-point k-mesh for the optics, 134 bands, k·p interpolation between the k-points, spin-polarised): 72 s on 16 vCPUs (AMD EPYC)."]}}